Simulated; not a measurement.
{"formula": "InN", "space_group": "P6_3mc", "property": "phonon-limited carrier mobility", "of": {"carriers": "holes"}, "method": {"name": "An attempt at the Boltzmann equation with all phonons and electron–phonon matrix elements in PBEsol at the structure given", "program": "ABINIT 10.8.3"}, "caution": "Some of these results are doubtful; see the notes after them.", "structure": {"cell": {"a": 3.548, "c": 5.722}, "sites": [["In", "2b", "1/3", "2/3", 0], ["N", "2b", "1/3", "2/3", 0.3794]], "relaxed_in": "r²SCAN", "starting_structure": "a measured one from the Crystallography Open Database"}, "values": {"drift_mobility_300K_cm2_per_V_s": null}, "measured": ["The measured electronic permittivity is 6.7, a mean over directions, by infrared spectroscopic ellipsometry, on a film (quoted by Wu et al., Physical Review B, 2002)."], "ground_state": {"method": "r²SCAN", "program": "our DFT code", "energy_above_hull_meV_per_atom": 0, "magnetic_order": "none"}, "notes_on_the_results": {"notes": ["No value is given, since we calculate the scattering in PBEsol, in which this crystal's valence and conduction bands overlap or lie under 0.1 eV apart, or else meet once spin–orbit coupling is added.", "The remaining notes are on the crystal's structure and ground state.", "In r²SCAN, a gap as narrow as this crystal's is often half the real one, or less."], "on_the_method": {"known_error": "It leaves out defects, dopants, polarons and two-phonon scattering, and our tests, in which ten mobilities came out 0.7 to 3.2 times those measured, had no run that failed a check, as this one did."}}, "run_times": {"this_property": ["ABINIT, PBEsol search for band valleys with its ground state (4 atoms): 46 s on 32 vCPUs (AMD EPYC)."]}}